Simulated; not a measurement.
{"film": "amorphous InGaZnO₄ of low density (5.53 g/cm³)", "defect": "one H in an oxygen vacancy", "method": "Plane-wave PAW DFT in VASP 6.6.1, with the potentials In_d, Ga_d_GW, Zn, O and H, at 450 eV, in a periodic amorphous cell of about 72 metal atoms, made self-consistent at the one k-point (¼, ¼, ¼). Each run begins with a rough one in PBEsol, which in a charged cell gives a BRMIX warning, as it starts from neutral atoms. Every run is a single point at a structure that r²SCAN relaxed in our DFT code, in a cell that a learned potential had quenched. A defect's structure is a minimum from a search about one site. It needn't be the lowest there, nor its charge the stable one. The cell has one defect for about 100 O, and a uniform background cancels any charge. Its O are matched to the perfect film's by the least movement, which also names any vacant site, and a distance from the defect is from the nearest of that site and its H. r²SCAN and LAK are meta-GGAs, and HSE06 is a screened hybrid. A quadrupole coupling, as NMR sees it, is C_Q = eQV_zz/h, where V_zz is the largest principal value in size of the electric field gradient at the nucleus, with the atoms at rest and no spin. η is that tensor's asymmetry, from 0 to 1, and near 1 the sign of C_Q means little. Q is 2.85783 for ²H, −25.58 for ¹⁷O, 772 for ¹¹⁵In, 107 for ⁷¹Ga and 122 for ⁶⁷Zn, in mb (Pyykkö, Mol. Phys. 116, 1328, 2018), the last good to 8%. The cores are frozen, so their polarisation is left out. The atoms described are any H, any hydroxyl's O, the nearest metal to any H on metal and, where electrons are trapped, the nearby metal or pair of metals whose spheres gain most s electrons in r²SCAN. Beside an H, those must also match the metals that hold the electrons in our DFT code. If that leaves no O or no metal, the most changed one is added, which is that within 4 Å whose 1s level the defect moves most, up or down. In, Ga and Zn count as bonded to O within 2.65, 2.35 and 2.5 Å, and to H within 2.45, 2.2 and 2.25, and H to O within 1.3.", "film's_making": "The film is modelled by 8 cubic, periodic and stoichiometric cells of 168 atoms, with no surface and no hydrogen of their own. A learned potential cooled each from a melt, at 10 K/ps from 1,900 to 700 K, in a swollen box that it then released, which left it less dense, with wider voids. r²SCAN relaxed the cells to zero pressure, though a cube keeps a shear stress of about 1 GPa, and aged them: it put a vacancy (neutral, and +2) or a proton at each O, or a hydride beside each metal atom, relaxed, undid that and relaxed again, and kept any form that was over 0.04 eV lower with no O–O or metal–metal bond. A wider search can still find lower ones. A sputtered or ALD film isn't made so, and its structure may differ.", "known_errors": "Against PySCF's r²SCAN with all electrons in 11 small molecules, the gradients at In, Ga and Zn were on average 10 to 12% too small with the usual potentials, and 2 to 4% with semicore ones, which free the next s and p shells. With either they were about 4% too small at O, and 3% too large at H. In four cells of amorphous InGaZnO₄, semicore potentials raised In's by 10%, Ga's by 9% and Zn's by 4%. No value here is corrected for that. In five defects' cells with the usual potentials, a cutoff of 600 eV or four k-points moved an element's in r²SCAN by under 1% on average. No larger cell was tried, and no second code has repeated a film.", "lab_check": "Against seven measured couplings of Zn, Ga and O in crystalline oxides and hydroxides, r²SCAN's median miss was 20%, which misses our bar of 15%, LAK's 20% and HSE06's 18%. r²SCAN's were 20 to 26% too small at three Ga, 43% at the one Zn, and up to 17% too large at three O. With semicore potentials, which we tried afterwards, its median miss was 18%. We found none at In or H, or in a film.", "series": "Quadrupole couplings: single H atoms in oxygen vacancies in amorphous InGaZnO₄ of low density (5.53 g/cm³)", "cell": {"name": "cell 4, site 86", "atoms_with_no_defect": "In24 Ga24 Zn24 O96", "side_Å": 13.16, "film's_density_g/cm³": 5.53}, "charge": "−1", "hydrogen_is": "H on metal", "metals_about_the_vacant_site_in_the_perfect_film": "InGaZn", "atoms_within_4_Å_of_the_defect_or_described_below,_by_their_numbers_in_this_cell,_xyz_in_Å": "the vacant site: 0.27 -0.06 0.14; H 167: 0.00 0.00 0.00; Ga 47: -0.69 -0.84 -1.21; Zn 50: -0.89 0.91 1.34; O 153: 0.42 0.03 2.67; In 16: 2.26 -0.57 1.81; O 106: 0.80 -1.65 -2.00; Ga 31: 2.31 -0.60 -1.69; O 89: -2.11 1.83 0.04; O 126: -1.39 0.33 -2.43; O 122: 2.80 -1.38 -0.09; O 108: -1.89 -2.09 -0.63; O 165: -2.17 -0.46 2.00; Ga 37: -1.56 2.05 -1.74; O 94: 0.07 2.88 -1.59; O 78: 2.67 1.15 -2.11; Ga 32: -2.98 -1.68 0.83; O 149: -0.58 2.66 2.27; In 6: -0.84 -1.47 3.41; Ga 25: 1.37 -3.45 -1.52; In 20: 4.39 1.04 1.70", "about_this_form": ["Its H is bonded as at charge +1, and metals nearby trap the two further electrons. Except in Ga-rich films with no In, such forms nearly always lie over their site's form at +1 in HSE06, even with the Fermi level at the conduction edge."], "nuclei": [{"nucleus": "²H of atom 167", "is": "an H on metal", "neighbours_(and_how_many_O_each_metal_has)": "Ga at 1.62 Å (3 O), Zn at 1.84 Å (4 O); nearest O at 2.70 and 2.71 Å", "C_Q_MHz": {"r²SCAN": 0.067, "LAK": 0.07, "HSE06": 0.069}, "η": {"r²SCAN": 0.31, "LAK": 0.31, "HSE06": 0.32}}, {"nucleus": "¹⁷O of atom 153", "is": "the most changed O within 4 Å", "neighbours_(and_how_many_O_each_metal_has)": "Zn at 2.06 Å (4 O), In at 2.09 Å (5 O), In at 2.12 Å (3 O), In at 2.17 Å (5 O)", "from_the_defect_Å": 2.53, "in_the_perfect_film": "In at 2.06 Å (5 O), In at 2.10 Å (5 O), In at 2.12 Å (5 O), Zn at 2.23 Å (5 O)", "moved_from_there_Å": 0.27, "in_the_perfect_film_in_r²SCAN": {"C_Q_MHz": 4.04, "η": 0.5}, "C_Q_MHz": {"r²SCAN": 2.02, "LAK": 1.91, "HSE06": 2.17}, "η": {"r²SCAN": 0.99, "LAK": 0.98, "HSE06": 0.94}}, {"nucleus": "⁷¹Ga of atom 47", "is": "the nearest metal to an H on metal", "neighbours": "O at 1.82, 1.83 and 1.87 Å; H at 1.62 Å; nearest metal Ga at 3.05 Å", "from_the_defect_Å": 1.62, "in_the_perfect_film": "O at 1.81, 1.83, 1.86 and 1.90 Å; nearest metal Ga at 3.06 Å", "moved_from_there_Å": 0.14, "in_the_perfect_film_in_r²SCAN": {"C_Q_MHz": 15.2, "η": 0.87}, "C_Q_MHz": {"r²SCAN": 11.0, "LAK": 10.9, "HSE06": 11.2}, "η": {"r²SCAN": 0.34, "LAK": 0.35, "HSE06": 0.4}}, {"nucleus": "¹¹⁵In of atom 16", "is": "a metal with a share of the trapped electrons", "neighbours": "O at 2.11, 2.12 and 2.13 Å; nearest metal In at 2.68 Å", "from_the_defect_Å": 2.64, "in_the_perfect_film": "O at 2.09, 2.10, 2.12, 2.13 and 2.16 Å; nearest metal Ga at 3.16 Å", "moved_from_there_Å": 1.07, "s_electrons_gained_in_r²SCAN": 0.18, "in_the_perfect_film_in_r²SCAN": {"C_Q_MHz": 218, "η": 0.65}, "C_Q_MHz": {"r²SCAN": 320, "LAK": 323, "HSE06": 332}, "η": {"r²SCAN": 0.8, "LAK": 0.85, "HSE06": 0.83}}, {"nucleus": "¹¹⁵In of atom 20", "is": "a metal with a share of the trapped electrons", "neighbours": "O at 2.09, 2.15, 2.22 and 2.28 Å; nearest metal In at 2.68 Å", "from_the_defect_Å": 4.54, "in_the_perfect_film": "O at 2.10, 2.10, 2.11, 2.16 and 2.27 Å; nearest metal Zn at 3.11 Å", "moved_from_there_Å": 0.26, "s_electrons_gained_in_r²SCAN": 0.12, "in_the_perfect_film_in_r²SCAN": {"C_Q_MHz": 255, "η": 0.56}, "C_Q_MHz": {"r²SCAN": -237, "LAK": -246, "HSE06": -254}, "η": {"r²SCAN": 0.59, "LAK": 0.55, "HSE06": 0.58}}], "other_atoms_within_4_Å": {"columns": "the atom (and its neighbours), its distance from the defect in Å, C_Q in MHz in the perfect film in r²SCAN, the same here in r²SCAN, LAK and HSE06, and η here in r²SCAN", "rows": ["Zn 50 (4 O and 1 H, was 5 O) 1.84 -13.3 23.3 23.6 23.3 0.28", "O 106 (Ga3) 2.71 5.44 5.06 4.79 5.21 0.18", "Ga 31 (4 O) 2.79 13.3 -16.1 -16.0 -16.8 0.51", "O 89 (GaZn3) 2.80 -2.60 -2.19 -2.06 -2.31 0.33", "O 126 (Ga2Zn) 2.82 5.70 5.60 5.26 5.78 0.38", "O 122 (InGaZn, was In2Ga) 2.86 5.36 3.68 3.61 3.84 0.17", "O 108 (InGa2) 2.89 6.36 6.13 5.63 6.40 0.14", "O 165 (In2GaZn) 2.99 -2.35 -2.10 -2.07 -2.14 0.28", "Ga 37 (4 O) 3.10 10.1 10.4 10.3 10.6 0.34", "O 94 (Ga2Zn) 3.29 -5.03 -4.75 -4.44 -4.95 0.85", "O 78 (GaZn3) 3.51 -4.16 -4.25 -4.10 -4.34 0.23", "Ga 32 (4 O) 3.52 -13.0 -14.0 -14.0 -14.6 0.41", "O 149 (In2Zn3) 3.54 -1.54 -1.40 -1.33 -1.48 0.47", "In 6 (5 O) 3.73 208 173 172 183 0.59", "Ga 25 (4 O) 3.93 14.6 17.5 17.7 18.4 0.25"]}, "run_times": ["r²SCAN ground state, with core levels and field gradients, in VASP, 2 runs (168 atoms): 605 to 674 s each on 16 vCPUs (AMD EPYC).", "LAK ground state, with core levels and field gradients, in VASP (168 atoms): 753 s on 16 vCPUs (Intel Xeon).", "HSE06 ground state, with core levels and field gradients, in VASP (168 atoms): 3,133 s on 16 vCPUs (Intel Xeon)."]}